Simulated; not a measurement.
{"formula": "CaRuPF", "space_group": "P4/nmm", "property": "electric field gradients and quadrupole couplings", "method": {"name": "r²SCAN", "program": "dft", "known_error": "In our tests on 74 crystals, 83 quadrupole couplings of various elements lay typically 10% from the measured ones, and within 25% four times in five, though small ones can be far off."}, "notes": ["The gradients are for atoms at rest. Vzz is the tensor's principal value of largest size. A coupling is the size of eQVzz/h, for the isotope's tabulated quadrupole moment Q (Stone, IAEA, INDC(NDS)-0833, 2021)."], "caution": "Some of these results are doubtful; see the notes after them.", "structure": {"origin_choice": 2, "cell": {"a": 3.973, "c": 8.011}, "sites": [["Ca", "2c", 0.25, 0.25, 0.3446], ["Ru", "2a", 0.75, 0.25, 0], ["P", "2c", 0.25, 0.25, 0.8515], ["F", "2b", 0.75, 0.25, 0.5]], "relaxed_in": "r²SCAN", "starting_structure": "a calculated one, made by putting other elements into a structure from the Materials Project or the Crystallography Open Database and relaxing it with the learned potential PET-OMat"}, "values": {"sites": {"Ca": {"Vzz_1e21_V_per_m2": -0.12, "asymmetry": 0.0, "Vzz_axis": "along c", "isotope": "43Ca", "quadrupole_coupling_size_MHz": 0.117, "highest_NQR_line_MHz": 0.025}, "Ru": {"Vzz_1e21_V_per_m2": 6.31, "asymmetry": 0.0, "isotope": "101Ru", "quadrupole_coupling_size_MHz": 70.2, "highest_NQR_line_MHz": 21.1}, "P": {"Vzz_1e21_V_per_m2": -3.19, "asymmetry": 0.0}, "F": {"Vzz_1e21_V_per_m2": 0.13, "asymmetry": 0.0}}}, "ground_state": {"method": "r²SCAN", "program": "dft", "energy_above_hull_meV_per_atom": 0, "magnetic_order": "none"}, "notes_on_the_results": {"notes": ["At Ca, a coarser mesh of k-points changes the gradient by 9%.", "At Ru, P and F, a coarser mesh of k-points may change the gradient by up to a quarter, or by 0.04 × 10²¹ V/m² where it is small."]}, "run_times": {"this_property": ["r²SCAN single point with electric field gradients (8 atoms, 3,150 k-points): 11 s on 16 vCPUs (AMD EPYC).", "r²SCAN single point with electric field gradients (8 atoms, 1,440 k-points): 18 s on 4 vCPUs (AMD EPYC).", "Together these used 4.1 vCPU-minutes."]}}